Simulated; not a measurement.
{"formula": "Cd3O2F2", "space_group": "P2_1/c", "property": "Bader charges", "method": {"name": "r²SCAN, with Bader's analysis of the density", "program": "our DFT code", "known_error": "In our tests on over 100 crystals, our DFT code's and VASP's mean charges of an element differed by 0.01 e in the median, and by about 0.3 e at most, in perchlorates, where our DFT code's match a calculation with all the electrons."}, "notes": ["A Bader charge is not an oxidation state: in a salt it's usually smaller, and in an alloy it also counts how the atoms share the space.", "Our own script averages the atoms' charges, and gives any maximum of the density on a bond between two like atoms of a non-metal or metalloid to those atoms.", "The remaining notes are on the crystal's structure and ground state.", "The gap of an oxide of Zn, Cd, In or tetravalent Sn in r²SCAN is often half the real one."], "values": {"mean_charges_e": {"Cd": 1.33, "O": -1.2, "F": -0.79}, "mean_basin_volumes_Å3": {"Cd": 16.4, "O": 14.6, "F": 14.6}}, "structure": {"cell": {"a": 6.295, "b": 6.309, "c": 6.178, "beta": 118.66}, "sites": [["Cd", "2a", 0, 0, 0], ["Cd", "4e", 0.3329, 0.0687, 0.7156], ["O", "4e", 0.3416, 0.1201, 0.0797], ["F", "4e", 0.102, 0.6518, 0.9029]], "relaxed_in": "r²SCAN", "starting_structure": "a calculated one, made by putting other elements into a structure from the Materials Project or the Crystallography Open Database and relaxing it with the learned potential PET-OMat"}, "ground_state": {"method": "r²SCAN", "program": "our DFT code", "energy_above_hull_meV_per_atom": 67, "magnetic_order": "none"}, "run_times": {"this_property": ["Our DFT code, r²SCAN single point with Bader charges (14 atoms, 180 k-points): 42 s on 4 vCPUs (Intel Xeon)."]}}